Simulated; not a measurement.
{"formula": "SiC", "space_group": "P6_3mc", "property": "point defect", "of": {"defect": "interstitial H"}, "method": {"name": "HSE06 supercell at one k-point, with the atoms relaxed from where r²SCAN left them after a search in PBEsol, and corrected for its size, with r²SCAN's changes of energy in a larger supercell of 228 atoms", "program": "VASP 6.6.1, with our DFT code for the band gap and the permittivities, and pydefect 0.10.1 for the correction", "known_error": "Hydrogen's levels were 0.09 eV from measured ones on average in eight semiconductors; those tests had no larger supercell and no relaxation in the hybrid."}, "notes": ["Charges from +1 to −1 were calculated, in a supercell of 108 atoms whose images lie 9.2 Å apart. There, at one mean-value k-point, away from Γ, VASP relaxed 23 defect structures with PBEsol, and then, with r²SCAN, the best at each charge that the defect held. A relaxation stops, often at its first step in the second functional, once it is predicted to gain under 4 meV more in the first or 8 meV in the second, and that gain is counted. One that runs out of steps may have up to 50 meV left. The size correction (after Kumagai and Oba) uses a static permittivity of 9.8 to 10.2 by axis.", "Only its likeliest places were calculated, so a lower one may have been missed. Only the nearest neighbours are listed, so longer bonds may be left out.", "The remaining notes are on the crystal's structure and ground state.", "The gap in r²SCAN is typically 20 to 30% too narrow, by our tests."], "caution": "Some of these results are doubtful; see the notes after them.", "values": {"host_band_gap_eV": 2.92, "stable_charges": [1, -1], "transition_levels": [{"charges": "+1/-1", "above_valence_band_eV": 1.8, "below_conduction_band_eV": 1.12}]}, "structure": {"cell": {"a": 3.078, "c": 15.106}, "sites": [["Si", "2a", 0, 0, 0], ["Si", "2b", "1/3", "2/3", 0.1668], ["Si", "2b", "1/3", "2/3", 0.8333], ["C", "2a", 0, 0, 0.3746], ["C", "2b", "1/3", "2/3", 0.0418], ["C", "2b", "1/3", "2/3", 0.7083]], "relaxed_in": "r²SCAN", "starting_structure": "a measured one from the Crystallography Open Database"}, "ground_state": {"method": "r²SCAN", "program": "our DFT code", "energy_above_hull_meV_per_atom": 0, "magnetic_order": "none"}, "notes_on_the_results": {"notes": ["VASP then relaxed the perfect cell and three of the defect's structures in HSE06, on the same lattice. The perfect cell's atoms hardly moved. The valence-band top is the perfect cell's highest level, moved by r²SCAN's step from its k-point to the true top, and the gap of 2.9 eV is HSE06's by our DFT code.", "With r²SCAN, VASP also relaxed the states that are stable or nearly so in a larger supercell, of 228 atoms whose images lie 13.4 Å apart, and corrected them likewise. That changed their energies by −0.01 eV at +1, 0.00 eV at 0 and −0.01 eV at −1. HSE06 wasn't run in that cell, and its energies at those charges are given the same changes.", "As the Fermi level rises through the gap, the defect's charge goes from +1 to −1. (+1/−1) lies 1.80 eV above the valence-band top and 1.12 eV below the conduction-band bottom. It takes more than one electron at once (negative U), and there the charge 0 lies 0.60 eV higher.", "Counting from the valence-band top, the study from r²SCAN's energies, in the same gap, has (+1/−1) at 1.80 eV.", "At a charge of +1, it has 1 C at 1.12 Å. At a charge of −1, it has 4 Si at 1.81 Å.", "The defect's own relaxation in HSE06 gained 0.00 eV at +1, 0.00 eV at 0 and 0.00 eV at −1.", "From H₂ gas at 1000 K and 1 bar, whatever else that would form, H⁺ costs 1.28 eV with the Fermi level at the valence-band top.", "HSE06 often makes so wide a gap too narrow, by a few tenths of an eV or, in the widest, by over 2 eV, so levels may lie further from one edge or both than is given, and one just inside the true gap may be missed.", "The remaining notes are on the crystal's structure and ground state.", "One structure of this formula that might lie lower, SiC (a second form in space group R3m, with 98 atoms in its primitive cell), went uncalculated, so the energy above the hull may be too low."]}, "run_times": {"this_property": ["Our DFT code, r²SCAN single point (12 atoms, 128 k-points): 3 s on 4 vCPUs (AMD EPYC).", "Our DFT code, HSE06 single point (12 atoms, 128 k-points): 12 s on 16 vCPUs (AMD EPYC).", "Our DFT code, r²SCAN single point with band energies (12 atoms, 200 k-points, bands at 4 k-points): 6 s on 4 vCPUs (AMD EPYC).", "Our DFT code, r²SCAN DFPT Γ-point phonons, permittivity and Born charges with their ground state (12 atoms, 128 k-points, 128-point k-mesh for the density and further k-points of its own for the field's response): 23 s on 16 vCPUs (AMD EPYC).", "pydefect, finite-size charge corrections, 26 runs: 2 to 4 s each on 4 vCPUs, summing to 62 s.", "Its runs, timed or not, include those on the perfect crystal, and the semilocal search for the defect's structures."]}}